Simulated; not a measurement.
{"formula": "Ag3ScF6", "space_group": "P6_322", "property": "lattice thermal conductivity", "of": {"temperature_K": 300}, "method": {"name": "harmonic phonons by finite displacements in r²SCAN", "program": "Our DFT code for the forces and phonopy 4.13 for the interpolation, with our own scripts for the force constants and sums", "known_error": "In our tests of r²SCAN, 11 of 136 crystals with a measured structure had an imaginary mode, and in 7 crystals whose lowest mode was at 20i to 73i cm⁻¹, VASP's lay within 9 cm⁻¹ of it."}, "notes": ["The remaining notes are on the crystal's structure and ground state.", "r²SCAN puts Cu's and Ag's filled d levels too high, so such a compound's gap is typically 1 to 2 eV too narrow, and can close."], "caution": "Some of these results are doubtful; see the notes after them.", "values": {"conductivity_W_per_m_K": null}, "structure": {"cell": {"a": 5.696, "c": 10.866}, "sites": [["Ag", "2a", 0, 0, 0], ["Ag", "4f", "1/3", "2/3", 0.5541], ["Sc", "2c", "1/3", "2/3", 0.25], ["F", "12i", 0.0649, 0.3748, 0.1363]], "relaxed_in": "r²SCAN", "starting_structure": "a calculated one from the Alexandria database"}, "ground_state": {"method": "r²SCAN", "program": "our DFT code", "energy_above_hull_meV_per_atom": 45, "magnetic_order": "none"}, "notes_on_the_results": {"notes": ["No conductivity was calculated, since the Boltzmann equation needs every phonon to be real.", "There are imaginary modes at 2 of the 4 wavevectors that were calculated. The lowest calculated mode is 20i cm⁻¹ at M. It has 71% of its kinetic energy on Ag and 25% on F, and moves the atoms mostly perpendicular to c. So the crystal would probably distort at 0 K, unless zero-point motion prevents it. Heat can make such a structure stable, which harmonic phonons can't show."]}, "run_times": {"this_property": ["Our DFT code, r²SCAN single point (20 atoms, 144 k-points): 35 s on 4 vCPUs (Intel Xeon).", "Our DFT code, r²SCAN single point, 48 runs: from 27 s (20 atoms, 144 k-points) to 3.0 min (40 atoms, 72 k-points) on 16 vCPUs, summing to 73 min.", "Our DFT code, r²SCAN DFPT permittivity and Born charges with their ground state (20 atoms, 75 k-points, further k-points of its own for the field's response): 28 s on 16 vCPUs (AMD EPYC).", "phonopy, phonon spectrum and thermal properties from given force constants (20 atoms): 11 s on 4 vCPUs (Intel Xeon).", "phonopy, phonon density of states from given force constants (20 atoms): 4 s on 4 vCPUs (Intel Xeon).", "Together these used 20 vCPU-hours."]}}